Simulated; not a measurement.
{"formula": "P2TeS6", "space_group": "R3", "property": "point defect", "of": {"defect": "Te vacancy"}, "method": {"name": "r²SCAN+rVV10 supercell at one k-point, searched from several starting structures in PBEsol, corrected for its size, and set against HSE06's band edges", "program": "VASP 6.6.1, with our DFT code for the band edges and the permittivity, and pydefect 0.10.1 for the correction"}, "notes": ["Charges from +2 to −6 were calculated, in a supercell of 54 atoms whose images lie 11.4 Å apart. There, at one mean-value k-point, away from Γ, VASP relaxed 55 defect structures with PBEsol, and then, with r²SCAN+rVV10, the best at each charge that the defect held. A relaxation stops, often at its first step in the second functional, once it is predicted to gain under 4 meV more in the first or 8 meV in the second, and that gain is counted. One that runs out of steps may have up to 50 meV left. The size correction (after Kumagai and Oba) uses a static permittivity of 6 to 32 by axis.", "Only the nearest neighbours are listed, so longer bonds may be left out.", "The remaining notes are on the crystal's structure and ground state.", "The gap in r²SCAN+rVV10 is typically 20 to 30% too narrow, by our tests.", "With spin–orbit coupling a gap in r²SCAN+rVV10 is usually too narrow, so it needn't be nearer the real one than the gap without."], "caution": "Some of these results are doubtful; see the notes after them.", "structure": {"cell": {"a": 6.141, "c": 19.541}, "sites": [["P", "3a", 0, 0, 0], ["P", "3a", 0, 0, 0.1136], ["Te", "3a", 0, 0, 0.3896], ["S", "9b", 0, 0.6828, 0.1427], ["S", "9b", -0.0084, 0.3126, 0.9712]], "relaxed_in": "r²SCAN+rVV10", "starting_structure": "a guess, made by putting other elements into another crystal's structure, and relaxing or resizing it with learned potentials"}, "values": {"stable_charges": null, "transition_levels": null, "formation_energy_with_fermi_level_at_valence_band_top_eV": null, "formation_energy_with_fermi_level_in_mid_gap_eV": null}, "ground_state": {"method": "r²SCAN+rVV10", "program": "our DFT code", "energy_above_hull_meV_per_atom": 0, "magnetic_order": "none"}, "notes_on_the_results": {"notes": ["The band edges are HSE06's, by our DFT code, 2.0 eV apart. Aligned by the mean electrostatic potential, HSE06's valence-band top lies 0.21 eV below r²SCAN+rVV10's, and its conduction-band bottom 0.17 eV above r²SCAN+rVV10's, whose gap is 1.62 eV with the supercell's settings. These values leave out spin–orbit coupling, which narrows the ground state's gap by 0.17 eV. Unless it is said below, a deep level stays put while those edges move, so its depth changes by that edge's shift.", "The defect's levels aren't settled, since at a charge of −6 the whole cell rearranged. Started from the same rearrangement, the perfect supercell gains nothing that matters in PBEsol, so the rearrangement is the defect's own, and reaches too far for this cell.", "The study goes on without counting those runs of the defect, so none of the numbers below is settled. As the Fermi level rises through the gap, the defect's charge goes from +2 to 0, then −2, then −4, then −5, then −6. (+2/0) lies 0.37 eV above the valence-band top and 1.62 eV below the conduction-band bottom. It takes more than one electron at once, but there the charge +1 lies 0.04 eV higher, so near that a negative U isn't shown. (0/−2) isn't settled: at a charge of −1, its hole might trap itself in so polar a crystal, and no distortion that would trap it was calculated. Whatever that state's energy, the charges 0 and −2 cross 0.40 eV above the valence-band top and 1.59 eV below the conduction-band bottom. The charge of 0 may not be stable at all, since the state at a charge of −1 may lie lower. (−2/−4) isn't settled: at a charge of −3, its hole might trap itself in so polar a crystal, and no distortion that would trap it was calculated. Whatever that state's energy, the charges −2 and −4 cross 1.01 eV above the valence-band top and 0.99 eV below the conduction-band bottom. The charge of −2 may not be stable at all, since the state at a charge of −3 may lie lower. (−4/−5) lies 1.55 eV above the valence-band top and 0.44 eV below the conduction-band bottom. (−5/−6) lies 1.93 eV above the valence-band top and 0.06 eV below the conduction-band bottom.", "At a charge of −6, its 6 nearest S (at first 2.70 Å away) move by up to 0.1 Å outwards and 0.1 Å inwards. At a charge of −5, with one unpaired electron and 49% of the atoms' spin on one Te, its 6 nearest S (at first 2.70 Å away) move about 0.05 Å outwards. At a charge of −4, its 6 nearest S (at first 2.70 Å away) move about 0.05 Å outwards. At a charge of −2, one S atom nearby moves 2.5 Å, into the empty site, and then has 2 S at 2.07 to 2.11 Å. At a charge of 0, one S atom nearby moves 2.4 Å, into the empty site, and then has 2 S at 2.05 to 2.12 Å.", "Formation energy, not settled: 1.37 eV with the Fermi level in mid-gap (1.82 eV at the valence-band top and −3.10 eV at the conduction-band bottom), under the conditions of growth that favour the defect most, with a chemical potential, counted from the element at 0 K, of −0.01 eV for Te, in equilibrium with solid P₂S₇ from the Materials Project and solid P₄S₁₀ from the Materials Project. Under the conditions that favour it least, it costs 0.01 eV more. Where the energy is below zero, the defect would form until it had moved the Fermi level.", "At a charge of −5 the defect can capture a hole from the valence-band top, which frees 1.55 eV. Its luminescence isn't settled, since its levels aren't, so these numbers are only for information. The atoms then move, by 5.3 amu^½ Å in mass-weighted distance, and give 0.37 eV to phonons, so the emission peaks at 1.18 eV. By the forces that set off that motion, the phonons' mean energy is 23 meV, and so the Huang–Rhys factor is 16. That makes the band 0.22 eV wide at half its height in the cold, and 0.34 eV at 300 K. The two states' parabolas cross 0.92 eV up, which is the classical barrier to capture without light. Any error in HSE06's gap passes into these energies.", "At a charge of −4 and −6 at least one starting structure didn't settle, or rearranged the whole cell, and is left out. At the higher charges, the vacancy's holes can bond the anions around it in many ways. So further starting structures brought those anions together, or moved one towards the empty site. The most promising new structures, if any, were also relaxed in r²SCAN+rVV10, and count where it finds them clearly lower. A still lower one isn't ruled out. That near the conduction-band bottom, and at so high a charge, (−5/−6) may not lie in the gap at all, given the error of the correction for the cell's size. At a charge of −6 the correction for the cell's size is 4.0 eV. It takes the charge as a point, and hasn't been tested here at so high a charge, so what rests on that state is less sure than usual.", "These further numbers aren't settled. States at a charge of −1 and −3 aren't counted, since a carrier might trap itself more deeply. Another state at a charge of −6 isn't counted, since the whole cell rearranged. If they are counted, then by r²SCAN+rVV10's own states, at +2, +1, 0, −1, −2, −3, −4, −5 and −6, the metastable (−1/−2) lies 0.19 eV above the valence-band top, the metastable (−3/−4) lies 0.52 eV above the valence-band top and (−5/−6) lies 0.37 eV below the conduction-band bottom."], "on_the_method": {"known_error": "This sort of defect wasn't checked systematically, but donors' levels deeper than 0.1 eV were 0.4 eV from measured ones on average, and anion vacancies' 0.6 eV; formation energies were 0.5 eV off for Schottky and Frenkel pairs, nearly all in halides, and a like calculation of neutral oxygen vacancies was 0.8 eV off."}}, "run_times": {"this_property": ["Our DFT code, r²SCAN single point, 2 runs (9 atoms): 8 s (4×4×4 k-mesh) and 14 s (200 k-points) on 4 vCPUs (AMD EPYC).", "Our DFT code, r²SCAN single point with band energies, 3 runs (9 atoms, 4×4×4 k-mesh): from 30 s (bands at 30 k-points) to 37 s (bands at 49 k-points) on 4 vCPUs (Intel Xeon), summing to 1.7 min.", "Our DFT code, HSE06 single point with band energies (9 atoms, 4×4×4 k-mesh, bands at 3 k-points): 92 s on 16 vCPUs (AMD EPYC).", "Our DFT code, r²SCAN single point with band energies (9 atoms, 98 k-points, bands at 4 k-points): 6 s on 4 vCPUs (AMD EPYC).", "Our DFT code, r²SCAN DFPT Γ-point phonons, permittivity and Born charges with their ground state (9 atoms, 81 k-points, further k-points of its own for the field's response): 22 s on 16 vCPUs (AMD EPYC).", "pydefect, finite-size charge corrections, 65 runs: 2 to 4 s each on 4 vCPUs, summing to 2.5 min.", "Its runs, timed or not, include those on the perfect crystal, and any on an element, but not those behind its hull of competing phases."]}}